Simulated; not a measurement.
{"formula": "MnCu3", "space_group": "Pm-3m", "property": "surface energy and work function", "of": {"face": "(1 1 0)", "terminations": ["MnCu, with 2 Cu at 1.29 Å beneath it as cut", "2 Cu, with MnCu at 1.29 Å beneath it as cut"]}, "method": {"name": "r²SCAN on a slab", "program": "dft", "known_error": "In our r²SCAN tests on four faces of Fe and Ni, work functions were 0.25 to 1.0 eV too low, and Fe's mean surface energy matched measurement; other magnets' are untested."}, "notes": ["The slab was started in the crystal's magnetic order, and no other was tried at the face.", "The surface stress is rough: in our test on one face of a metal, it went from 0.8 to 1.9 N/m with the mesh and the thickness.", "The moments are sizes, for each element's outermost atoms, however deep those lie. Each is within a sphere whose radius is about 0.4 of its atom's shortest bond, so a change in that bond at the face changes the value by that alone.", "The cut breaks 31.2 Cu–Cu (2.58 to 2.61 Å) and 31.2 Mn–Cu (2.58 to 2.61 Å) bonds per nm², for the two new faces together.", "The slab's two sides differ, so its energy and stress are their means, and any pair of numbers is in the order of the terminations.", "The slab is bare and stoichiometric. A learned potential (PET-OMat) chose its cut and starting positions, from which r²SCAN relaxed it, with its middle held. A reconstruction may have been missed, and no other thickness was tried.", "The remaining notes are on the crystal's structure and ground state.", "r²SCAN can give a metal moments that are too large, or that the real one lacks, and can choose the wrong order."], "caution": "The crystal's structure or ground state is in some doubt; see the notes after the results.", "values": {"mean_surface_energy_J_per_m2": 1.71, "work_function_eV": [3.79, 4.57], "mean_tensile_surface_stress_averaged_over_directions_N_per_m": 1.4, "outer_atoms_move_out_from_slab_middle_A": [{"Cu": -0.15, "Mn": 0.03}, {"Cu": -0.11}], "moment_within_spheres_of_topmost_atoms_μB": [{"Mn": 4.24}, {"Mn": 3.98}], "their_moment_within_spheres_in_the_crystal_μB": [{"Mn": 3.94}, {"Mn": 3.94}]}, "structure": {"cell": {"a": 3.673}, "sites": [["Mn", "1a", 0, 0, 0], ["Cu", "3c", 0, 0.5, 0.5]], "relaxed_in": "r²SCAN", "starting_structure": "an ordered model of a disordered alloy, made by putting other elements into a structure from the Materials Project or the Crystallography Open Database and relaxing it with the learned potential PET-OMat", "slab": {"atoms": 32, "thickness_A": 10.3, "surface_cell": {"a": 5.16, "b": 7.45, "gamma": 90.0}}}, "ground_state": {"method": "r²SCAN", "program": "dft", "energy_above_hull_meV_per_atom": 51, "magnetic_order": "antiferromagnetic"}, "notes_on_the_results": {"notes": ["Another cut of this face gives 1.72 J/m².", "The remaining notes are on the crystal's structure and ground state.", "Another structure of this formula, one from the Materials Project in space group P6_3/mmc, lies 16 meV per atom below the crystal.", "In its magnetic order, a distortion strains the crystal by up to 1.4%, which is averaged out in the structure that is given."]}, "run_times": {"this_property": ["The learned potential PET-OMat, first guess at the structure, which DFT may not use (8 atoms): 9 s on 4 vCPUs (AMD EPYC).", "The learned potential PET-OMat, screening and relaxations of candidate slabs, 3 runs (at most 96 atoms): from 24 s (1 face) to 73 s (8 faces) on 16 vCPUs, summing to 2.0 min.", "r²SCAN relaxation in a fixed cell, 4 runs (spin-polarised, cell with vacuum): from 26 s (16 atoms, 100 k-points, 4 steps) to 86 s (40 atoms, 28 k-points, 4 steps) on 16 vCPUs (AMD EPYC), summing to 3.8 min.", "r²SCAN single point, 7 runs (spin-polarised): from 12 s (8 atoms, 2,025 k-points) to 1.7 min (32 atoms, 88 k-points, cell with vacuum) on 16 vCPUs (AMD EPYC), summing to 6.5 min.", "Together these used 3.3 vCPU-hours.", "These runs were for 4 cuts of its faces together."]}}